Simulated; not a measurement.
{"formula": "CdAlSbS", "space_group": "R3m", "property": "lattice thermal conductivity", "of": {"temperature_K": 600}, "method": {"name": "the phonons' Boltzmann equation with three-phonon, four-phonon and isotope scattering, and wave-like tunnelling between branches, on forces from r²SCAN+rVV10", "program": "The DFT code, phono3py 4.13 and FourPhonon 1.3, with our own scripts for the force constants", "known_error": "In our test of r²SCAN near 300 K on 44 crystals that are bonded in three dimensions, it lay typically 13% above single crystals' measured values and 50% above polycrystals', and one in ten was off by a factor of 2."}, "notes": ["The crystal is taken as perfectly ordered, and any mixing of its elements on one kind of site, as in a solid solution, would usually lower the conductivity, and greatly if their masses differ widely.", "The conductivity is a mean over directions, for the perfect lattice as it is at 0 K, whether or not that survives to this temperature.", "The force constants were fitted to the forces in 150 randomly displaced supercells, with Born charges found by perturbation theory with r²SCAN.", "The strongest bonds set the cubic forces' share, which says little of a loosely held atom.", "The carriers' medians are weighted by the heat that each mode carries, and that of the free path needn't be the product of the other two. These medians follow whichever modes still carry the heat, so more scattering can raise them.", "Branches are counted from the lowest at each wavevector.", "The phonons' mesh has 3,249 wavevectors, and a listed mode's share of the heat is that of all its equivalent wavevectors together. The modes nearest Γ also stand for the longer waves that the mesh misses, so their shares, and those of the lowest frequencies, depend on the mesh. The four-phonon rates are sampled at random, so the lifetime and share of a mode that is scattered mostly that way can be far off.", "Tunnelling between branches is in the conductivity, and is left out of the shares of the heat and of the medians.", "The grains' walls are taken to scatter every phonon. The values by axis within one grain have the bulk crystal's tunnelling.", "Wavevectors q are in the reciprocal axes of the conventional cell.", "The values leave out spin–orbit coupling.", "The remaining notes are on the crystal's structure and ground state.", "Without spin–orbit coupling, a narrow gap in r²SCAN+rVV10 of a compound of Sb, Te, Hg or Tl can be too wide as well as too narrow.", "With spin–orbit coupling a gap in r²SCAN+rVV10 is usually too narrow, so it needn't be nearer the real one than the gap without."], "caution": "Some of these results are doubtful; see the notes after them.", "structure": {"cell": {"a": 4.267, "c": 20.548}, "sites": [["Cd", "3a", 0, 0, 0], ["Al", "3a", 0, 0, 0.4883], ["Sb", "3a", 0, 0, 0.8657], ["S", "3a", 0, 0, 0.3769]], "relaxed_in": "r²SCAN+rVV10", "starting_structure": "a calculated one, made by putting other elements into a structure from the Materials Project or the Crystallography Open Database and relaxing it with the learned potential PET-OMat"}, "values": {"conductivity_W_per_m_K": 4.2, "conductivity_by_axis_W_per_m_K": {"a": 4.4, "b": 4.4, "c": 3.7}, "isotopically_pure_conductivity_W_per_m_K": 4.2, "conductivity_in_100_nm_grains_W_per_m_K": 2.5, "conductivity_by_axis_within_one_100_nm_grain_W_per_m_K": {"a": 2.8, "b": 2.8, "c": 1.9}, "frequency_below_which_heat_is_carried_in_100_nm_grains_cm-1": {"50%": 51, "90%": 97}, "percent_of_heat_by_the_lowest_three_branches_in_100_nm_grains": 68, "lattice_thermal_diffusivity_mm2_per_s": 2.8, "isochoric_heat_capacity_MJ_per_m3_K": 1.5, "heat_carriers": {"median_free_path_nm": 44, "median_speed_km_per_s": 2.2, "median_lifetime_ps": 21, "percent_of_heat_capacity_that_carries_half_the_heat": 1.1}, "frequency_below_which_heat_is_carried_cm-1": {"50%": 36, "90%": 84}, "percent_of_heat_by_frequency_cm-1": {"0 to 20": 21, "20 to 40": 33, "40 to 60": 21, "60 to 80": 13, "80 to 100": 7, "100 to 120": 3, "over 120": 3}, "percent_of_heat_by_branch": {"1": 28, "2": 31, "3": 21, "4": 7, "5": 12, "6": 0, "7 to 12": 2}, "modes_that_carry_the_most_heat": [{"branch": 2, "at": "q = (1/19, 0, 0)", "equivalent_wavevectors": 6, "frequency_cm-1": 11, "speed_km_per_s": 2.4, "lifetime_ps": 320, "percent_of_heat": 5.4}, {"branch": 3, "at": "q = (1/19, 0, 0)", "equivalent_wavevectors": 6, "frequency_cm-1": 22, "speed_km_per_s": 4.6, "lifetime_ps": 66, "percent_of_heat": 4.0}, {"branch": 1, "at": "q = (1/19, 0, 0)", "equivalent_wavevectors": 6, "frequency_cm-1": 10, "speed_km_per_s": 2.3, "lifetime_ps": 250, "percent_of_heat": 3.6}, {"branch": 1, "at": "q = (1/19, 0, 1/3)", "equivalent_wavevectors": 6, "frequency_cm-1": 17, "speed_km_per_s": 2.4, "lifetime_ps": 180, "percent_of_heat": 2.9}, {"branch": 3, "at": "q = (0, 0, 1/3)", "equivalent_wavevectors": 2, "frequency_cm-1": 26, "speed_km_per_s": 4.8, "lifetime_ps": 78, "percent_of_heat": 2.2}, {"branch": 1, "at": "q = (0, 1/19, 1/3)", "equivalent_wavevectors": 6, "frequency_cm-1": 13, "speed_km_per_s": 1.7, "lifetime_ps": 210, "percent_of_heat": 1.8}, {"branch": 1, "at": "q = (1/19, 1/19, 1/3)", "equivalent_wavevectors": 12, "frequency_cm-1": 22, "speed_km_per_s": 2.6, "lifetime_ps": 62, "percent_of_heat": 1.8}, {"branch": 2, "at": "q = (1/19, 1/19, 1/3)", "equivalent_wavevectors": 12, "frequency_cm-1": 23, "speed_km_per_s": 2.6, "lifetime_ps": 58, "percent_of_heat": 1.7}], "heat_capacity_weighted_anharmonic_linewidth_percent_of_frequency": 2.9, "that_linewidth_without_four_phonon_scattering_percent": 1.7, "cubic_forces_at_classical_thermal_displacements_percent_of_harmonic": 26, "four_phonon_percent_of_heat_carrying_phonons_scattering": 29, "tunnelling_percent_of_conductivity": 2}, "ground_state": {"method": "r²SCAN+rVV10", "program": "dft", "energy_above_hull_meV_per_atom": 36, "magnetic_order": "none"}, "notes_on_the_results": {"notes": ["The conductivity would be 47% higher without four-phonon scattering, and 1% lower in the relaxation-time approximation.", "Our own correction for the longest sound waves, which phono3py's mesh samples poorly, gives 12% of the conductivity.", "By the fitted force constants, the lowest optical mode at Γ is 48 cm⁻¹, moving the atoms mostly perpendicular to c, with 46% of its kinetic energy on Cd and 41% on Sb; and the lowest mode of the waves that double the cell, at q = (0, 0, 3/2), is 32 cm⁻¹, moving the atoms mostly perpendicular to c, with 45% of its kinetic energy on Cd and 37% on Sb. Under 40 cm⁻¹ the fit can be off by tens of cm⁻¹, and can hide a weak instability.", "A separate calculation of its harmonic spectrum, by frozen waves, found no imaginary mode at its own wavevectors."]}, "run_times": {"this_property": ["Drawing of randomly displaced supercells: 1 s on 4 vCPUs (AMD EPYC).", "r²SCAN+rVV10 single point, 80 runs: from 7 s (24 atoms, 12 k-points) to 23 s (32 atoms, 24 k-points) on 16 vCPUs (AMD EPYC), summing to 14 min.", "r²SCAN+rVV10 single point, 74 runs: from 10 s (16 atoms, 2×2×2 k-mesh) to 22 s (28 atoms, 2×2×2 k-mesh) on 4 vCPUs (AMD EPYC), summing to 21 min.", "r²SCAN DFPT permittivity and Born charges with their ground state (4 atoms, 392 k-points, further k-points of its own for the field's response): 1.9 min on 4 vCPUs (Intel Xeon 6975P-C).", "phono3py and FourPhonon, phonon Boltzmann transport with three-phonon scattering and randomly sampled four-phonon processes, after a fit of force constants to given forces (4 atoms, 3,249 three-phonon q-points): 1.9 min on 16 vCPUs (AMD EPYC).", "Together these used 5.8 vCPU-hours."]}}